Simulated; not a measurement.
{"formula": "Hf3Cu2Ga4", "space_group": "C2/m", "property": "electric field gradients and quadrupole couplings", "method": {"name": "r²SCAN", "program": "dft", "known_error": "In our tests on 74 crystals, 83 quadrupole couplings of various elements lay typically 10% from the measured ones, and within 25% four times in five, though small ones can be far off."}, "notes": ["The gradients are for atoms at rest. Vzz is the tensor's principal value of largest size. A coupling is the size of eQVzz/h, for the isotope's tabulated quadrupole moment Q (Stone, IAEA, INDC(NDS)-0833, 2021). A site's number counts its element's sites in the structure's order.", "Spin–orbit coupling is left out, which can move the gradients at and beside Hf. In our tests it moved some heavy elements' by next to nothing, and Bi's in Bi₂Se₃ by over half."], "caution": "Some of these results are doubtful; see the notes after them.", "structure": {"cell": {"a": 9.673, "b": 4.205, "c": 7.933, "beta": 114.88}, "sites": [["Hf", "2a", 0, 0, 0], ["Hf", "4i", 0.343, 0, 0.3265], ["Cu", "4i", 0.3667, 0, 0.6984], ["Ga", "4i", 0.072, 0, 0.397], ["Ga", "4i", 0.2855, 0, 0.9423]], "relaxed_in": "r²SCAN", "starting_structure": "a calculated one from the Alexandria database"}, "values": {"sites": {"Hf1": {"Vzz_1e21_V_per_m2": -23.5, "asymmetry": 0.06, "isotope": "177Hf", "quadrupole_coupling_size_MHz": 1918, "highest_NQR_line_MHz": 411}, "Hf2": {"Vzz_1e21_V_per_m2": -22.6, "asymmetry": 0.14, "isotope": "177Hf", "quadrupole_coupling_size_MHz": 1844, "highest_NQR_line_MHz": 394}, "Cu": {"Vzz_1e21_V_per_m2": 1.21, "asymmetry": 0.17, "Vzz_axis": "at 77° to its shortest bond (to Ga)", "isotope": "63Cu", "quadrupole_coupling_size_MHz": 6.45, "highest_NQR_line_MHz": 3.24}, "Ga1": {"Vzz_1e21_V_per_m2": 6.43, "asymmetry": 0.96, "isotope": "69Ga", "quadrupole_coupling_size_MHz": 26.6, "highest_NQR_line_MHz": 15.2}, "Ga2": {"Vzz_1e21_V_per_m2": -3.48, "asymmetry": 0.54, "isotope": "69Ga", "quadrupole_coupling_size_MHz": 14.4, "highest_NQR_line_MHz": 7.53}}}, "ground_state": {"method": "r²SCAN", "program": "dft", "energy_above_hull_meV_per_atom": 13, "magnetic_order": "none"}, "notes_on_the_results": {"notes": ["By Löwdin's projections, Cu's d orbitals hold 9.66 electrons, and dxy + dx²−y² − (dxz + dyz)/2 − dz² is −0.06, with z along the axis of Vzz. These counts move charge from anions to cations, so they compare only between sites with like neighbours, and to about 0.03 electron. A positive imbalance makes Vzz more positive, but uneven p orbitals, which aren't counted, often outweigh it.", "At Hf1, Hf2, Ga1 and Ga2, a coarser mesh of k-points may change the gradient by up to a quarter, or by 0.04 × 10²¹ V/m² where it is small.", "Where the asymmetry is near 1, Vzz's sign and axis say little."]}, "run_times": {"this_property": ["r²SCAN single point with electric field gradients, 2 runs (9 atoms): 45 s (1,536 k-points) and 1.9 min (3,267 k-points) on 16 vCPUs (Intel Xeon).", "r²SCAN single point (9 atoms, 675 k-points): 26 s on 16 vCPUs (Intel Xeon).", "Together these used 50 vCPU-minutes."]}}